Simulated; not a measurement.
{"formula": "U2Co3Ge", "space_group": "P6_3/mmc", "property": "relaxed structure and formation energy", "method": {"name": "r²SCAN", "program": "dft", "known_error": "On compounds of Pa to Cm in our tests, with or without rVV10, it missed over 50 measured formation enthalpies by 0.07 to 0.08 eV per atom and 147 volumes by 2.2% on average."}, "notes": ["A learned potential took the relaxation's first steps, and DFT finished it. No distortion of lower symmetry was looked for, except any that an order of spins or orbitals brings, so the crystal may be unstable against one.", "The values with spin–orbit coupling rest on a further run, with no atom moved and the spins started along c. All the others leave it out. With Pa to Cm we haven't tested the coupling's effect on the formation energy, which can differ much between functionals.", "The hull is built from a list of measured and predicted phases of these elements, in the same method. Most of those were relaxed by a learned potential and then loosely by DFT, which in a few left the potential's cell as it was.", "In our tests the cohesive energies of 22 transition metals missed by 0.4 eV per atom on average, and a compound carries its elements' errors in proportion.", "In our tests the cohesive energies of Th to Cm missed by up to 1 eV per atom.", "The states at the Fermi level are averaged over about 0.1 eV.", "Our list of phases has no other structure of this formula, so none was compared.", "r²SCAN puts the magnetic metals Cr, Fe and Co too low in energy beside many of their compounds, so one that has been made can seem unstable, most of all where that element is among its competing phases. In our tests, the formation energies of CoSb, Co₂P, Zr₂Co, HfCo₂, FeGe, FeSi and Cr₃Si lay about 0.1 to 0.2 eV per atom above measured ones, but those of Pt's alloys with Cr or Fe (CrPt₃, FePt, FePt₃ and Fe₃Pt) lay about as far below.", "A partly filled 5f shell has several states in r²SCAN, and a calculation can end in one that is up to 0.1 eV per atom above the lowest, with another gap and another ranking of the magnetic orders. In our tests, r²SCAN's volumes for metals with moments on uranium ran from 4% too small to 7% too large.", "The moments on uranium are the spins alone, without the orbital moment, which opposes the spin and is usually as large or larger. The real moments on uranium, and their order, may be quite different, and in many such metals they vanish.", "Uranium has no stable isotope, so this crystal is radioactive.", "DFT can miss strong correlation in the 5f bands of uranium, so the real states at the Fermi level may be quite different.", "r²SCAN can give a metal moments that are too large, or that the real one lacks, and can choose the wrong order."], "caution": "Some of these results are doubtful; see the notes after them.", "values": {"formation_energy_eV_per_atom": -0.268, "energy_above_hull_meV_per_atom": 0, "cohesive_energy_eV_per_atom": 5.1, "band_gap_eV": 0.0, "states_at_fermi_level_per_eV_per_atom": 0.99, "unenhanced_sommerfeld_coefficient_mJ_per_K2_per_mol_of_atoms": 2.33, "density_g_per_cm3": 13.8, "volume_Å3_per_atom": 14.55, "magnetic_order": "antiferromagnetic", "kind_of_order_is_decided_in_this_method": false, "net_moment_μB_per_formula_unit": 0.0, "formation_energy_with_spin_orbit_eV_per_atom": -0.305, "band_gap_with_spin_orbit_eV": 0.0, "states_at_fermi_level_with_spin_orbit_per_eV_per_atom": 0.97, "dimensions_of_bonding": 3, "is_polar": false, "nearest_neighbours_Å": {"Co–Ge": 2.42, "U–U": 2.61}, "neighbours": {"U": "4 U (1 at 2.61 and 3 at 3.20 Å), 9 Co (3 at 2.83 and 6 at 2.91 Å) and 3 Ge at 3.05 Å", "Co": "2 Ge at 2.42 Å, 4 Co (2 at 2.53 and 2 at 2.67 Å) and 6 U (2 at 2.83 and 4 at 2.91 Å)", "Ge": "6 Co at 2.42 Å and 6 U at 3.05 Å [icosahedron]"}, "shortest_distances_of_other_pairs_Å": {"Ge–Ge": 3.73}, "lowest_mixture_of_other_formulas": [{"formula": "U3Co6Ge2", "space_group": "Im-3m", "share_of_atoms": 0.611, "formation_energy_eV_per_atom": -0.254, "structure_is_from": "Alexandria"}, {"formula": "UCo", "space_group": "I2_13", "share_of_atoms": 0.222, "formation_energy_eV_per_atom": -0.128, "structure_is_from": "the Materials Project"}, {"formula": "UCoGe", "space_group": "Pnma", "share_of_atoms": 0.167, "formation_energy_eV_per_atom": -0.404, "structure_is_from": "the Materials Project"}], "energy_above_that_mixture_meV_per_atom": -17}, "structure": {"cell": {"a": 5.196, "c": 7.469}, "sites": [["U", "4f", "1/3", "2/3", 0.0751], ["Co", "6h", 0.8289, 0.6578, 0.25], ["Ge", "2a", 0, 0, 0]], "relaxed_in": "r²SCAN", "before_relaxation": {"source": "a calculated one from the Materials Project", "space_group": "P6_3/mmc", "cell": {"a": 5.183, "c": 7.593}, "sites": [["U", "4f", "1/3", "2/3", 0.0721], ["Co", "6h", 0.8293, 0.6586, 0.25], ["Ge", "2a", 0, 0, 0]]}}, "measured": ["Measurements find no magnetic order, down to 2 K, by SQUID magnetometry, on a polycrystal (Soudé et al., Journal of Alloys and Compounds, 2011)."], "notes_on_the_results": {"notes": ["The formation energy is relative to α-U, ferromagnetic fcc Co (lower in r²SCAN than its usual form) and diamond Ge.", "The relaxed crystal is itself among the listed phases, one from the Materials Project, and the Materials Project or the COD lists a sample in its space group.", "The magnetic order is undecided, since the lowest states are too close to rank with confidence.", "Against the structure on which the magnetic orders were first compared, the lowest one's relaxation strains the crystal by up to 1.1% and shifts atoms by up to 0.08 Å."]}, "run_times": {"relaxation_and_ground_state": ["r²SCAN single point, 8 runs (12 atoms): from 34 s (384 k-points, light settings) to 3.4 min (384 k-points, spin-polarised, light settings) on 4 vCPUs (AMD EPYC), summing to 17 min.", "r²SCAN single point, 59 runs (spin-polarised): from 50 s to 13 min (both of those: 12 atoms, 384 k-points, light settings) on 16 vCPUs (AMD EPYC), summing to 3.8 h.", "r²SCAN single point (12 atoms, 384 k-points, spin-polarised, light settings): 8.1 min on 32 vCPUs (AMD EPYC).", "r²SCAN relaxation, 13 runs (spin-polarised): from 1.9 min (12 atoms, 320 k-points, 5 steps) to 6.6 min (24 atoms, 120 k-points, 9 steps) on 16 vCPUs (AMD EPYC), summing to 57 min.", "r²SCAN single point with band energies (12 atoms, 700 k-points, bands at 129 k-points, spin-polarised): 2.5 min on 16 vCPUs (AMD EPYC).", "r²SCAN single point with density of states (12 atoms, 144 k-points, 1,152-point k-mesh for the density of states, spin-polarised): 72 s on 16 vCPUs (AMD EPYC).", "r²SCAN+SOC single point with density of states (12 atoms, 144 k-points, 1,152-point k-mesh for the density of states): 6.4 min on 16 vCPUs (AMD EPYC).", "Together these used 85 vCPU-hours."]}}